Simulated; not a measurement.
{"formula": "Co2O(AsO4)", "space_group": "Pnnm", "property": "relaxed structure and formation energy", "method": {"name": "r²SCAN+U (U = 2.3 eV on Co)", "program": "dft", "known_error": "On oxides and halides with a U in our tests, it missed measured formation enthalpies by 0.03 eV per atom and volumes by 1% on average. Its competing phases and elements may have used any of our builds. Put on one zero, their energies agreed within 0.13 meV per atom in nine of ten, but about one magnetic run in fifty ended in another state."}, "notes": ["A learned potential took the relaxation's first steps, and DFT finished it. No distortion of lower symmetry was looked for, except any that an order of spins or orbitals brings, so the crystal may be unstable against one.", "The hull is built from a list of measured and predicted phases of these elements, in the same method. Most of those were relaxed by a learned potential and then loosely by DFT, which in a few left the potential's cell as it was.", "The energies of the metals with a U, and of O₂, F₂ and Cl₂, each have a shift that is fitted to measured formation enthalpies.", "A label such as Co1 counts that element's sites, in the structure's order.", "The formation energy is relative to Co's fitted energy, black As (not its usual form) and O₂'s fitted energy.", "In our tests on oxides, the gap in r²SCAN with a U missed measured ones by 0.5 eV on average, and was about as often too wide as too narrow.", "r²SCAN+U can choose the wrong magnetic order, or give one to a crystal that really has none."], "caution": "Some of these results are doubtful; see the notes after them.", "structure": {"cell": {"a": 8.436, "b": 8.375, "c": 5.833}, "sites": [["Co", "4e", 0, 0, 0.2455], ["Co", "4g", 0.1205, 0.3474, 0], ["As", "4g", 0.245, 0.7414, 0], ["O", "4g", 0.0692, 0.1258, 0], ["O", "4g", 0.1065, 0.5965, 0], ["O", "4g", 0.4224, 0.6376, 0], ["O", "8h", 0.2312, 0.8574, 0.2356]], "relaxed_in": "r²SCAN+U (U = 2.3 eV on Co)", "before_relaxation": {"source": "a calculated one from the Materials Project", "space_group": "Pnnm", "cell": {"a": 8.409, "b": 8.417, "c": 5.958}, "sites": [["Co", "4e", 0, 0, 0.2452], ["Co", "4g", 0.1216, 0.3473, 0], ["As", "4g", 0.2476, 0.7446, 0], ["O", "4g", 0.0696, 0.1246, 0], ["O", "4g", 0.1062, 0.5974, 0], ["O", "4g", 0.4292, 0.6409, 0], ["O", "8h", 0.2334, 0.8626, 0.2352]]}}, "values": {"formation_energy_eV_per_atom": -1.315, "energy_above_hull_meV_per_atom": 68, "band_gap_eV": 0.16, "gap_is_direct": false, "least_direct_gap_eV": 0.18, "density_g_per_cm3": 4.4, "volume_Å3_per_atom": 12.88, "magnetic_order": "antiferromagnetic", "kind_of_order_is_decided_in_this_method": true, "net_moment_μB_per_formula_unit": 0.0, "dimensions_of_bonding": 3, "is_polar": false, "nearest_neighbours_Å": {"As–O": 1.68, "Co–O": 1.87}, "neighbours": {"Co1": "6 O (2 at 1.87, 2 at 1.99 and 2 at 2.29 Å) [CoO₆ octahedron, uneven bonds, angles 80 to 98°]", "Co2": "5 O at 1.91 to 2.09 Å", "As": "4 O (1 at 1.68, 2 at 1.69 and 1 at 1.73 Å) [AsO₄ tetrahedron, angles 104 to 112°]", "O1": "3 Co (2 at 1.87 and 1 at 1.91 Å)", "O2 and O3": "1 As at 1.68 to 1.73 Å and 2 Co at 1.97 to 2.09 Å", "O4": "1 As at 1.69 Å and 2 Co at 1.99 and 2.29 Å"}, "shortest_distances_of_other_pairs_Å": {"Co–Co": 2.86}, "lowest_mixture_of_other_formulas": [{"formula": "CoAs2O6", "space_group": "P-31m", "share_of_atoms": 0.562, "formation_energy_eV_per_atom": -1.44, "structure_is_from": "the Materials Project"}, {"formula": "Co3O4", "space_group": "Fd-3m", "share_of_atoms": 0.438, "formation_energy_eV_per_atom": -1.309, "structure_is_from": "the Materials Project"}], "energy_above_that_mixture_meV_per_atom": 68}, "notes_on_the_results": {"notes": ["Through its 6 O, Co1 shares edges with 2 Co, and corners with 4 Co (Co–O–Co 123 to 128°) and 4 As. Through its 5 O, Co2 shares an edge with 1 Co, and corners with 4 Co (Co–O–Co 123 to 128°) and 4 As. Through its 4 O, As shares corners with 8 Co.", "No other structure of this formula was found to lie lower.", "Occupations of the d shells' natural orbitals, out of 1 for each spin, with U = 2.3 eV on Co: Co1, majority 1.00 × 3, 0.99, 0.71 and minority 1.00, 0.99, 0.23, 0.12, 0.08; Co2, majority 1.00, 0.99 × 2, 0.98, 0.91 and minority 0.99 × 2, 0.15, 0.09, 0.08.", "The electrons with a U may settle in several states, and this is the lowest that a search found in this cell.", "The band gap is indirect, from the zone-boundary point k = (0, 0, 0.5) to the zone-boundary point k = (0.5, 0, 0.5). The least direct gap lies at the zone-boundary point k = (0.5, 0, 0.5). Here k is in the reciprocal axes of the conventional cell."]}, "run_times": {"relaxation_and_ground_state": ["The learned potential PET-OMat, first guess at the structure, which DFT may not use (32 atoms): 18 s on 4 vCPUs (AMD EPYC).", "r²SCAN+U single point, 4 runs (32 atoms, spin-polarised): from 26 s to 56 s (both of those: 24 k-points) on 4 vCPUs (AMD EPYC), summing to 2.5 min.", "r²SCAN+U single point, 52 runs: from 10 s (32 atoms, 72 k-points, light settings) to 2.6 min (32 atoms, 120 k-points, spin-polarised) on 16 vCPUs, summing to 49 min.", "r²SCAN+U search for the lowest filling of the orbitals, 2 runs (32 atoms, 8 k-points, spin-polarised, light settings): 42 s to 6.1 min each on 4 vCPUs (AMD EPYC).", "r²SCAN+U relaxation, 7 runs (32 atoms, spin-polarised): from 59 s (120 k-points, 6 steps) to 24 min (120 k-points, 18 steps) on 16 vCPUs (AMD EPYC), summing to 40 min.", "r²SCAN+U single point (32 atoms, 24 k-points, spin-polarised): 2.0 min on 4 vCPUs (AMD EPYC).", "r²SCAN+U single point (64 atoms, 32 k-points, spin-polarised, light settings): 24 min on 16 vCPUs (AMD EPYC).", "r²SCAN+U single point with band energies, 3 runs (32 atoms, 120 k-points, spin-polarised): from 53 s (bands at 25 k-points) to 84 s (bands at 120 k-points) on 16 vCPUs (AMD EPYC), summing to 3.3 min.", "Together these used 32 vCPU-hours."]}}